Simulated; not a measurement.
{"material": "amorphous SiO₂/largely crystalline HfO₂ with an oxide layer of 50% Ac and 50% P", "family": "dipole layers between amorphous silica and largely crystalline hafnia", "design": {"dopant": "P", "codopant": "Ac", "share": 50}, "added_cations_1e14_per_cm2": {"Ac": 3.63, "P": 3.63}, "method": "Learned potentials made this structure. NEP89 quenched the two films, and PET-MAD relaxed them, and then, with every mass set to 25 u, melted the middle of the stack at 5000 K, held it at 3200 K for 4.5 ps, cooled it to 1400 K in 9 ps and then to 100 K, and relaxed it. r²SCAN at 500 eV (PAW, Γ point, dipole correction) then relaxed it for up to 12 steps, towards 0.12 eV/Å. Atoms tagged 0 stayed where the potentials put them, and those tagged 2 moved as one body. The undoped stacks' and crystalline oxides' values were calculated beforehand in the DFT code, with the same PAW files. A threshold shift is the vacuum step of a blank, which is the same stack with a layer of HfO₂, less this stack's. In trials with P alone, no chain of bonds joined the silica to the hafnia in 3 of 16 cells. The shift of such a cell is that of two separate faces with the oxide between them, and not of a bonded gate stack.", "check_against_measurements": "This method missed its check: for six elements, differences between mean shifts were 0.32 V off, where 0.25 was allowed and predicting no change gives 0.44. That supports a large change's direction, and not its size. The other quantities are unchecked. No measured shift was compared for Ac. No measured shift was compared for P.", "limits": "There is no silicon channel, gate metal or fixed charge, and the layer was put at the interface by hand. The potentials have no explicit long-range electrostatics. PET-MAD's energies favour large dipoles more than r²SCAN's do, so it probably exaggerates differences between layers. The slab's free faces can set its gap. The melt's height is fixed by an assumed volume for each oxide, which the added thickness mostly repeats.", "note": "This is one small glass. Its step scatters from glass to glass by 0.6 to 1.2 V, depending on the layer, so only the mean of many is a prediction. A state's shares are as the DFT code divides it among the atoms, and another division would give other shares.", "zero_of_the_shifts": "The blank only adds HfO₂ to HfO₂, which should shift nothing, yet its vacuum step lies 0.26 ± 0.05 V from that of the stack with no layer, for an unknown cause. So the zero of these shifts is unsure by about that much, and those from the blank were mostly more negative than the measured ones.", "threshold_shift_of_all_cells_V": {"mean": -0.328, "standard_error": 0.091, "cells": 127, "mean_from_the_stack_with_no_layer": -0.067}, "r2SCAN": {"vacuum_step_hafnia_less_silica_eV": -1.894, "slab_gap_eV": 3.76, "highest_filled_state_shares": {"Si": 0.03, "O": 0.94, "Hf": 0.0, "Ac": 0.03, "P": 0.0}, "lowest_empty_state_shares": {"Si": 0.0, "O": 0.39, "Hf": 0.61, "Ac": 0.0, "P": 0.0}, "threshold_shift_V": -0.188, "largest_force_left_eV_per_angstrom": 0.115, "dopants": {"Ac": {"effective_coordination_number": 6.06, "oxygen_bond_angstrom": 2.573, "share_of_its_oxygens_on_Si": 0.52, "share_of_its_oxygens_on_Hf": 0.38}, "P": {"effective_coordination_number": 3.89, "oxygen_bond_angstrom": 1.54, "share_of_its_oxygens_on_Si": 0.19, "share_of_its_oxygens_on_Hf": 0.5}}, "Si_O_Si_bridges": 41, "oxygens_on_one_Si": 14, "O_O_bonds": 0}, "structure_from_the_learned_potentials": {"cell_angstrom": [10.5, 10.5, 30.0], "elements": "Si Si Si O O Si O Si O O O O O Si O Si O Si O O O Si O O Si O O O O O Si Si Si O Si Si O Si O O O O Si O Si O O O O O Si Si O O O Si Si O O O Si O O Si O O O O O O O O Hf O O O Hf O O O O O O O O O O O Hf Hf O O O O Hf O Hf Hf Hf Hf Hf O O O O Hf O Hf O Hf Hf O O O O Hf O O Hf O Hf Hf Hf O O Hf Hf O Hf Hf O O O O Hf O O O O O O O O O O O O O O O O O Ac O O O O O O P O O Ac P P Ac P Ac", "tags": "100000100111101010100010000011111100110000011010001111111110111101101000122212212212222111111221112121211212122211211122211221112212212111221221111111111111111111111111", "positions_angstrom": [[10.448, 0.92, 13.004], [4.351, 6.326, 8.844], [2.448, 8.462, 7.995], [2.838, 4.144, 6.155], [7.627, 9.33, 5.297], [5.653, 1.527, 7.744], [4.883, 0.975, 9.053], [7.677, 0.293, 5.991], [6.146, 0.677, 6.425], [5.753, 8.036, 17.482], [7.321, 9.125, 14.025], [4.066, 6.372, 10.425], [9.804, 0.403, 14.379], [7.079, 5.138, 6.097], [7.853, 9.775, 11.433], [1.261, 4.443, 6.404], [2.284, 1.964, 9.052], [0.442, 7.311, 6.345], [3.101, 0.011, 10.823], [1.574, 8.473, 6.611], [0.241, 3.421, 5.603], [9.214, 2.897, 5.92], [9.208, 4.834, 11.885], [8.537, 1.519, 5.26], [8.112, 7.9, 5.927], [5.745, 7.101, 8.685], [7.882, 7.853, 7.548], [10.353, 6.924, 7.796], [0.282, 3.263, 10.414], [9.571, 2.264, 12.562], [0.008, 7.694, 9.263], [9.197, 10.185, 10.599], [8.934, 6.301, 11.238], [10.352, 6.723, 10.556], [7.291, 6.694, 8.537], [4.309, 4.074, 6.833], [5.776, 8.128, 12.258], [7.287, 8.643, 12.468], [3.362, 9.729, 8.343], [4.557, 2.524, 7.145], [8.149, 4.062, 5.535], [8.451, 0.153, 7.409], [8.473, 1.536, 8.278], [9.558, 8.978, 9.578], [3.319, 0.6, 9.366], [7.405, 5.312, 7.689], [1.513, 8.276, 9.326], [3.285, 7.091, 7.909], [7.002, 2.208, 8.347], [9.685, 7.836, 5.493], [2.356, 2.814, 17.0], [2.776, 8.129, 15.404], [7.908, 6.392, 9.985], [5.804, 4.729, 17.983], [8.224, 4.721, 17.621], [10.281, 3.606, 11.927], [3.271, 5.262, 11.373], [8.973, 1.05, 9.751], [10.384, 10.409, 11.723], [4.376, 4.826, 8.268], [1.808, 2.877, 14.022], [8.315, 7.295, 12.377], [1.485, 1.412, 13.356], [1.532, 3.443, 9.349], [0.984, 4.418, 8.024], [2.502, 4.368, 10.266], [0.968, 3.898, 13.055], [9.368, 2.627, 7.518], [6.548, 10.276, 16.728], [7.318, 6.586, 5.362], [1.026, 5.926, 5.767], [5.529, 4.662, 5.907], [1.051, 9.957, 20.582], [3.725, 6.43, 22.917], [6.212, 1.184, 24.676], [3.725, 9.93, 22.919], [6.148, 2.899, 20.552], [6.255, 6.43, 22.719], [1.008, 6.426, 22.74], [4.58, 6.59, 19.349], [6.212, 4.681, 24.674], [3.413, 1.176, 24.737], [2.419, 8.128, 20.51], [8.652, 8.178, 24.74], [0.967, 4.677, 24.696], [6.212, 8.187, 24.669], [8.982, 2.923, 22.925], [5.733, 2.596, 13.54], [6.148, 10.083, 20.633], [3.6, 8.333, 18.746], [5.516, 8.201, 21.1], [10.389, 4.68, 21.142], [4.729, 10.007, 19.15], [6.254, 9.937, 22.715], [2.264, 6.427, 24.32], [9.102, 1.058, 17.107], [1.33, 6.432, 20.678], [9.034, 4.911, 19.494], [10.1, 1.175, 23.22], [8.919, 1.271, 19.078], [7.505, 9.928, 24.304], [3.146, 8.754, 16.846], [1.009, 9.928, 22.739], [4.099, 7.838, 14.541], [2.277, 1.257, 20.729], [2.264, 2.926, 24.319], [7.478, 4.518, 20.655], [10.097, 4.675, 23.222], [10.307, 8.275, 20.999], [7.505, 6.428, 24.306], [2.264, 9.927, 24.32], [8.981, 9.926, 22.923], [2.295, 6.545, 18.291], [6.836, 3.206, 16.166], [6.257, 2.926, 22.717], [1.0, 2.914, 20.532], [9.812, 3.027, 19.313], [3.19, 4.171, 17.084], [7.505, 2.924, 24.306], [3.412, 8.177, 24.736], [4.843, 4.68, 23.2], [3.829, 4.761, 18.874], [6.192, 6.323, 20.6], [1.009, 2.921, 22.738], [3.728, 2.928, 22.921], [9.343, 8.095, 18.909], [3.446, 1.122, 19.099], [2.303, 4.665, 20.292], [4.842, 8.181, 23.198], [4.844, 1.18, 23.2], [2.15, 9.984, 18.843], [0.968, 8.179, 24.697], [8.651, 4.674, 24.738], [10.373, 6.413, 19.331], [10.098, 8.178, 23.222], [7.468, 1.158, 20.526], [10.282, 1.154, 20.989], [10.07, 10.001, 19.04], [0.968, 1.179, 24.697], [8.654, 1.174, 24.738], [7.377, 9.459, 19.003], [8.982, 6.427, 22.928], [3.411, 4.679, 24.735], [4.985, 1.174, 21.091], [5.254, 4.997, 14.24], [3.383, 3.266, 14.093], [7.152, 2.693, 18.614], [4.497, 2.86, 19.274], [0.351, 7.853, 17.344], [8.204, 8.332, 17.079], [1.966, 6.729, 15.792], [4.383, 4.206, 12.039], [7.551, 1.136, 15.042], [1.721, 2.568, 18.531], [7.896, 6.834, 19.627], [1.402, 2.725, 15.63], [0.427, 5.244, 17.105], [3.146, 1.379, 17.015], [2.571, 6.25, 12.382], [6.896, 9.049, 17.535], [5.019, 4.653, 21.037], [1.848, 9.14, 14.582], [6.197, 7.074, 14.952], [1.182, 6.506, 17.136], [4.784, 3.752, 13.501], [0.765, 10.409, 16.465], [6.968, 3.835, 17.523], [3.345, 8.522, 12.126]]}, "structure_after_r2SCAN": {"cell_angstrom": [10.5, 10.5, 30.0], "elements": "Si Si Si O O Si O Si O O O O O Si O Si O Si O O O Si O O Si O O O O O Si Si Si O Si Si O Si O O O O Si O Si O O O O O Si Si O O O Si Si O O O Si O O Si O O O O O O O O Hf O O O Hf O O O O O O O O O O O Hf Hf O O O O Hf O Hf Hf Hf Hf Hf O O O O Hf O Hf O Hf Hf O O O O Hf O O Hf O Hf Hf Hf O O Hf Hf O Hf Hf O O O O Hf O O O O O O O O O O O O O O O O O Ac O O O O O O P O O Ac P P Ac P Ac", "tags": "100000100111101010100010000011111100110000011010001111111110111101101000122212212212222111111221112121211212122211211122211221112212212111221221111111111111111111111111", "positions_angstrom": [[10.358, 0.881, 12.83], [4.351, 6.326, 8.844], [2.448, 8.462, 7.995], [2.838, 4.144, 6.155], [7.627, 9.33, 5.297], [5.653, 1.527, 7.744], [4.879, 0.97, 9.041], [7.677, 0.293, 5.991], [6.146, 0.677, 6.425], [5.389, 8.162, 17.227], [7.244, 9.172, 13.875], [4.013, 6.358, 10.404], [9.674, 0.352, 14.164], [7.079, 5.138, 6.097], [7.771, 9.686, 11.264], [1.261, 4.443, 6.404], [2.272, 1.968, 8.972], [0.442, 7.311, 6.345], [3.054, 0.096, 10.801], [1.574, 8.473, 6.611], [0.241, 3.421, 5.603], [9.214, 2.897, 5.92], [9.109, 4.786, 11.777], [8.537, 1.519, 5.26], [8.112, 7.9, 5.927], [5.745, 7.101, 8.685], [7.882, 7.853, 7.548], [10.353, 6.924, 7.796], [0.186, 3.199, 10.266], [9.473, 2.221, 12.397], [0.02, 7.674, 9.255], [9.138, 10.121, 10.497], [8.925, 6.295, 11.217], [10.348, 6.716, 10.55], [7.291, 6.694, 8.537], [4.309, 4.074, 6.833], [5.774, 7.973, 12.188], [7.246, 8.595, 12.367], [3.362, 9.729, 8.343], [4.557, 2.524, 7.145], [8.149, 4.062, 5.535], [8.451, 0.153, 7.409], [8.473, 1.536, 8.278], [9.547, 8.947, 9.469], [3.305, 0.624, 9.338], [7.405, 5.312, 7.689], [1.527, 8.259, 9.335], [3.285, 7.091, 7.909], [7.002, 2.208, 8.347], [9.685, 7.836, 5.493], [2.082, 2.904, 16.69], [2.572, 8.074, 15.094], [7.903, 6.423, 9.975], [5.475, 4.817, 17.64], [7.863, 4.835, 17.2], [10.175, 3.56, 11.76], [3.168, 5.25, 11.308], [8.946, 1.032, 9.733], [10.327, 10.334, 11.595], [4.376, 4.826, 8.268], [1.694, 2.868, 13.793], [8.332, 7.284, 12.363], [1.382, 1.38, 13.189], [1.492, 3.413, 9.291], [0.984, 4.418, 8.024], [2.392, 4.382, 10.2], [0.894, 3.882, 12.816], [9.368, 2.627, 7.518], [6.199, 10.404, 16.427], [7.318, 6.586, 5.362], [1.026, 5.926, 5.767], [5.529, 4.662, 5.907], [0.714, 10.049, 20.204], [3.371, 6.538, 22.525], [5.858, 1.292, 24.284], [3.371, 10.037, 22.527], [5.839, 3.002, 20.171], [5.901, 6.538, 22.328], [0.654, 6.534, 22.348], [4.228, 6.67, 18.989], [5.858, 4.789, 24.282], [3.059, 1.284, 24.345], [2.067, 8.236, 20.171], [8.298, 8.286, 24.348], [0.613, 4.784, 24.305], [5.858, 8.294, 24.278], [8.628, 3.031, 22.533], [5.59, 2.49, 13.269], [5.82, 10.194, 20.252], [3.297, 8.427, 18.402], [5.161, 8.304, 20.71], [10.025, 4.788, 20.755], [4.408, 10.116, 18.8], [5.9, 10.045, 22.324], [1.91, 6.535, 23.928], [8.831, 1.148, 16.78], [0.971, 6.539, 20.273], [8.686, 5.0, 19.078], [9.746, 1.283, 22.828], [8.597, 1.362, 18.697], [7.151, 10.036, 23.912], [2.774, 8.797, 16.533], [0.655, 10.036, 22.347], [3.967, 7.732, 14.403], [1.923, 1.358, 20.396], [1.91, 3.034, 23.928], [7.145, 4.635, 20.278], [9.743, 4.783, 22.83], [9.958, 8.368, 20.644], [7.151, 6.536, 23.915], [1.91, 10.035, 23.928], [8.627, 10.034, 22.531], [1.908, 6.643, 18.001], [6.479, 3.217, 15.848], [5.903, 3.034, 22.325], [0.658, 3.02, 20.153], [9.498, 3.133, 18.919], [2.875, 4.282, 16.762], [7.151, 3.032, 23.914], [3.058, 8.285, 24.344], [4.489, 4.788, 22.809], [3.495, 4.845, 18.55], [5.856, 6.429, 20.204], [0.655, 3.029, 22.346], [3.374, 3.036, 22.529], [8.987, 8.202, 18.496], [3.136, 1.221, 18.789], [1.954, 4.756, 19.958], [4.488, 8.289, 22.806], [4.49, 1.287, 22.808], [1.851, 10.091, 18.502], [0.614, 8.286, 24.305], [8.297, 4.782, 24.346], [9.992, 6.524, 18.964], [9.744, 8.285, 22.83], [7.121, 1.266, 20.17], [9.927, 1.26, 20.616], [9.758, 10.075, 18.684], [0.614, 1.287, 24.305], [8.3, 1.282, 24.347], [7.076, 9.576, 18.659], [8.628, 6.535, 22.536], [3.057, 4.787, 24.343], [4.637, 1.278, 20.713], [5.166, 4.888, 14.048], [3.27, 3.195, 13.928], [6.866, 2.82, 18.286], [4.192, 2.957, 18.92], [-0.012, 7.908, 16.95], [7.803, 8.396, 16.722], [1.675, 6.732, 15.494], [4.262, 4.132, 11.867], [7.342, 1.153, 14.672], [1.423, 2.657, 18.204], [7.537, 6.938, 19.23], [1.133, 2.8, 15.346], [0.074, 5.304, 16.792], [2.892, 1.48, 16.712], [2.464, 6.207, 12.33], [6.531, 9.17, 17.201], [4.682, 4.756, 20.661], [1.736, 9.082, 14.178], [6.117, 6.98, 14.742], [0.837, 6.563, 16.799], [4.67, 3.667, 13.307], [0.617, 10.433, 16.115], [6.625, 3.912, 17.153], [3.285, 8.502, 11.986]]}, "run_times": ["melt and quench of 2 cells with the learned potential PET-MAD, 64 runs (168 atoms): 2,144 to 7,727 s each on 4 vCPUs (AMD EPYC, Intel Xeon).", "r²SCAN relaxation, 127 runs (168 atoms): 392 to 2,006 s each on 16 vCPUs (AMD EPYC, Intel Xeon).", "HSE06 single point, 4 runs (168 atoms): 931 to 1,715 s each on 16 vCPUs (AMD EPYC, Intel Xeon)."]}